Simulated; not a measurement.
{"formula": "KAu(N3)4", "space_group": "C2/c", "property": "refractive index and optical absorption", "method": {"name": "r²SCAN by independent particles, moved to HSE06's gap, without excitons, local fields, phonons or spin–orbit coupling", "program": "dft", "known_error": "In our tests on 54 crystals with direct gaps over 1.2 eV, it missed the refractive index measured below the gap by 3% on average, while Abbe numbers were about a quarter too high, and absorption near the edge was often only half the measured."}, "notes": ["Local fields, which are strong in a molecule or a molecular ion, would lower the index most along its bonds, and can halve the birefringence. If p, d or f levels of Au form a band edge, spin–orbit coupling mixes them, which can brighten a weak or forbidden transition, though not one that parity forbids, and can shrink the spread between polarisations.", "The onsets share the error of HSE06's gap. In our tests on 150 semiconductors to which it gave 1 to 4 eV, HSE06 missed the measured gap by 0.3 eV on average, and was up to about 1 eV too narrow in ionic ones.", "Coordinates of k are in the reciprocal axes of the conventional cell.", "The remaining notes are on the crystal's structure and ground state.", "r²SCAN makes azides too stable beside N₂. So an azide can seem stable though the real one would release energy by giving off N₂.", "The gap in r²SCAN is typically 20 to 30% too narrow, by our tests."], "structure": {"cell": {"a": 10.767, "b": 10.444, "c": 7.651, "beta": 91.94}, "sites": [["K", "4e", 0, 0.0814, 0.25], ["Au", "4e", 0, 0.4924, 0.25], ["N", "8f", 0.0909, 0.1734, 0.9234], ["N", "8f", 0.1069, 0.2747, 0.8713], ["N", "8f", 0.1204, 0.3459, 0.3171], ["N", "8f", 0.1355, 0.3786, 0.8167], ["N", "8f", 0.1884, 0.099, 0.5455], ["N", "8f", 0.2177, 0.3775, 0.3877]], "relaxed_in": "r²SCAN", "starting_structure": "a calculated one from the Materials Project"}, "values": {"refractive_index_at_long_wavelengths": 2.08, "electronic_permittivity": 4.31, "refractive_index_at_589_nm": 2.26, "refractive_index_at_589_nm_by_polarisation": {"at 27° from c": 1.58, "along b": 2.46, "at 29° from a": 2.6}, "birefringence_at_long_wavelengths": 0.781, "birefringence_at_589_nm": 1.021, "abbe_number": null, "onset_of_direct_absorption_at_1_per_μm_eV": 2.7, "onset_above_band_gap_eV": 0.07, "onset_of_direct_absorption_at_10_per_μm_eV": 3.16, "direct_absorption_at_589_nm_per_μm": 0, "efficiency_of_an_ideal_solar_cell_0.5_μm_thick_by_direct_absorption_percent": 8.3}, "ground_state": {"method": "r²SCAN", "program": "dft", "energy_above_hull_meV_per_atom": 572, "magnetic_order": "none"}, "notes_on_the_results": {"notes": ["Every transition is moved up by 0.89 eV, which makes the least direct gap 2.70 eV, as in HSE06. The band gap in HSE06 is 2.63 eV, and without phonons nothing is absorbed between the two.", "The transition across r²SCAN's least direct gap, at a point near k = (0.34, 0.39, −0.24), is weak: its Kane energy 2|p|²/m is 0.05 eV, as a mean over polarisations. No transition at that point up to 3.0 eV higher has a mean Kane energy of 1 eV.", "Some polarisation reaches 1 per μm at 2.70 eV, and at 2.93 eV all of them do, a spread of 0.22 eV. The first polarisation lies at 32° from a and the last at 34° from c, 86° apart.", "Up to 10 eV, the mean ε₂, smoothed by 0.1 eV, has peaks of 7.4 at 3.4 eV, 0.56 at 4.5 eV, 9.9 at 7.0 eV and 0.86 at 9.4 eV.", "The mean index rises by 0.2287 from 656 to 486 nm, for an Abbe number of 5.5, which doesn't count, since the crystal absorbs at or near those wavelengths.", "Sunlight (AM1.5G) offers 4.7 mA/cm² above the band gap of 2.63 eV, of which a film 500 nm thick on a mirror, with no reflection at its front, absorbs 3.9 by direct transitions. With only the radiative loss of a perfect absorber with that gap, a film's efficiency would be 8.3%."]}, "run_times": {"this_property": ["HSE06 single point with band energies (28 atoms, 3×3×3 k-mesh, bands at 8 k-points): 31 s on 16 vCPUs (AMD EPYC).", "r²SCAN single point with independent-particle optics (28 atoms, 45 k-points, 178 bands, k·p interpolation between the k-points): 37 s on 16 vCPUs (AMD EPYC).", "r²SCAN single point with independent-particle optics (28 atoms, 45 k-points, 1 k-point for the optics, 41 empty bands): 17 s on 16 vCPUs (AMD EPYC).", "Together these used 23 vCPU-minutes."]}}